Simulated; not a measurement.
{"material": "Fm-3m HoAs(100) on P6/mmm YSi₂(10-10)", "family": "joints between two conductors", "design": {"substrate": "YSi2 P6/mmm", "film": "HoAs", "fit": 1}, "method": "One abrupt interface between two stoichiometric slabs in vacuum, at 0 K, with the film strained to the substrate. Indices are on the axes of each space group's standard setting. Each crystal was relaxed beforehand in r²SCAN+rVV10 in VASP. The learned potential PET-MAD ranked its faces and endings, and with D3 chose the arrangement, and but for magnetic metals and some other magnets set the film's thinning and inner displacements and each slab's far face, which DFT holds as they are. r²SCAN+rVV10 in our DFT code (PAW, 480 eV, dipole correction) relaxed up to 6 Å on each side of the interface, and the same atoms of each slab alone, for up to three pairs of endings. The values are those of the pair with the highest work of separation less the cost of its two cuts, which is the potential's less what the bare slabs gain in DFT.", "check_against_measurements": {"summary": "The works were compared with published values for 30 pairs. The 6 pairs of solid elements, whose values rest on estimated surface energies, were 0.27 J/m² off (root mean square), but the 24 of a metal on a carbide, nitride or boride, mostly measured as liquid drops and then raised by 28% (the median by which the solid metals' calculated surface energies exceed their liquids' measured surface tensions), were 1.3 J/m² too high on average, and their differences hardly beat predicting none (1.15 against 1.26 J/m²). The work functions of 41 faces, nearly all of elements, were 0.31 eV off, and 0.11 eV too low on average. Works between other compounds, and the distance, are unchecked. About a fifth of the library was added after this comparison: most of its magnets, ordered alloys and semimetals, every crystal of over 24 atoms, and those with Pr, Nd or a noble gas.", "properties": {"work of separation": {"bar": "missed, with an error in a change of 1.18 J/m², against a bar of 0.45 and 1.44 for predicting no change", "least_change_taken_as_resolved": "1.45 J/m²"}, "contact potential": {"bar": "missed, with an error in a change of 0.41 eV, against a bar of 0.30 and 0.82 for predicting no change", "least_change_taken_as_resolved": "0.45 eV"}}}, "known_limit": "Where our DFT code holds a lanthanide's 4f shell in the core, it uses pslibrary's PAW files with an added f projector. That projector was set by agreement with VASP, so a repeat in VASP isn't wholly independent.", "warnings": ["The 4f electrons of Ho are held in the core, as for a trivalent atom, by pslibrary's PAW files with an added f projector that was set by agreement with VASP.", "Nothing tests how far the two crystals would react in time, or whether this interface could be grown. Other faces, endings or oxygen contents can give very different values."], "caution": "Some of these results are doubtful; see the notes after them.", "substrate": {"formula": "YSi2", "space_group": "P6/mmm", "lattice_lengths_A": [4.067, 4.067, 3.975], "face": "(10-10)", "cells_in_the_ending": 1, "outer_planes_before_relaxing": "Si, Y at 1.2 Å, Si at 2.3 Å", "on_the_relaxed_bare_face": "each element's outermost atom lies at a depth of 0.0 Å for Si and 1.1 Å for Y", "bare_work_function_eV": 4.6}, "film": {"formula": "HoAs", "space_group": "Fm-3m", "lattice_lengths_A": [5.763, 5.763, 5.763], "face": "(100)", "cells_in_the_ending": 1, "outer_planes_before_relaxing": "HoAs, HoAs at 2.9 Å", "on_the_relaxed_bare_face": "each element's outermost atom lies at a depth of 0.0 Å for As and 0.2 Å for Ho", "note": "The lattice lengths are the unstrained crystal's, and the bare levels the strained film's.", "bare_work_function_eV": 4.01}, "fit": "1 cell of HoAs(100) on 1 of YSi₂(10-10), with [01-1] along [0001], in 16.2 Å² and 20 atoms; the film is strained by −0.2% and −2.5% in the plane and +0.6% along its normal", "values": {"work_of_separation_J_per_m2": 1.03, "shortest_distance_across_A": 2.8, "contact_potential_eV": -0.59}, "standard_errors": {}, "definitions": {"work_of_separation_J_per_m2": "The energy to part the interface into two relaxed slabs, with the film still strained.", "shortest_distance_across_A": "The shortest distance between an atom of the substrate and one of the film.", "contact_potential_eV": "The film's work function less the substrate's, on the bare faces that join."}, "search": ["the learned potential PET-MAD, with D3's dispersion, relaxed 32 placings, and has a work of separation of 1.05 J/m² for this one", "YSi₂ ends, before relaxing and in one cell of its face, in Si, Y at 1.2 Å, Si at 2.3 Å", "HoAs ends, before relaxing and in one cell of its face, in HoAs, HoAs at 2.9 Å", "the potential has no spin, and was given Y in place of Ho"], "other_endings": [], "bonding": "shortest distance across 2.80 Å (Ho–Si, the film's atom first); contacts within 1.17 times their covalent radii and 0.7 Å of both atoms' shortest: Ho–Si 6.2 per nm² at 2.80 Å, As–Y 6.2 per nm² at 3.01 Å", "structure": {"cell_A": [[3.975, 0.0, 0.0], [0.0, 4.067, 0.0], [0.0, 0.0, 38.4]], "symbols": "Si Y Si Si Y Si Si Y Si Si Y Si Ho As Ho As Ho As Ho As", "substrate_atoms": 12, "positions_from_the_learned_potential_A": [[1.99, 4.06, 7.12], [0.0, 2.03, 8.21], [1.99, 4.06, 9.4], [1.99, 2.03, 10.6], [3.97, 4.07, 11.8], [1.99, 2.03, 12.92], [1.99, 4.07, 14.09], [3.97, 2.04, 15.21], [1.99, 0.0, 16.4], [1.96, 2.04, 17.54], [3.93, 0.06, 19.35], [1.95, 2.1, 19.77], [3.95, 0.05, 31.13], [1.96, 2.08, 31.28], [1.96, 2.08, 28.32], [3.95, 0.05, 28.29], [3.95, 0.05, 25.36], [1.96, 2.09, 25.42], [1.96, 2.08, 22.55], [3.94, 0.05, 22.42]], "relaxed_positions_A": [[1.99, 4.06, 7.12], [0.0, 2.03, 8.21], [1.99, 4.06, 9.4], [1.99, 2.03, 10.6], [3.97, 4.07, 11.8], [1.99, 2.03, 12.92], [1.99, 4.07, 14.09], [3.98, 2.04, 15.15], [2.0, 0.02, 16.39], [1.95, 2.06, 17.56], [3.94, 0.07, 19.43], [1.95, 2.11, 19.77], [3.94, 0.05, 31.09], [1.96, 2.09, 31.24], [1.96, 2.08, 28.28], [3.94, 0.05, 28.25], [3.94, 0.05, 25.36], [1.96, 2.08, 25.4], [1.96, 2.08, 22.58], [3.94, 0.05, 22.44]], "largest_force_eV_per_A": 0.033}, "notes_on_the_results": {"warnings": ["HoAs has few states at its Fermi level, which its faces, strain or doping can therefore move, and it's calculated without spin–orbit coupling."]}, "run_times": ["structure search with the learned potential PET-MAD and D3 (20 atoms): 98 s on 16 vCPUs (AMD EPYC).", "r²SCAN+rVV10 relaxation of a slab in our DFT code, 3 runs (8 to 20 atoms): 25 to 31 s each on 16 vCPUs (AMD EPYC).", "r²SCAN+rVV10 single point of a slab in our DFT code, 3 runs (8 to 20 atoms): 19 to 79 s each on 16 vCPUs (AMD EPYC)."]}